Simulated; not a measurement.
{"formula": "Sc4AgAu3", "space_group": "R-3m", "property": "orbital make-up of the electronic states", "method": {"name": "r²SCAN, with Löwdin's projections of the states", "program": "our DFT code", "known_error": "In our tests on 61 crystals, our DFT code and VASP agreed within 0.05 eV on a centre and 1 point on a share nine times in ten, but another choice of orbitals often changes a share by 10 to 60% of itself, and typically moves a centre by 0.1 eV, or by 0.3 for an early metal's d and 0.7 for a metal's p."}, "notes": ["Our DFT code projects the states on free atoms' orbitals, made orthogonal by Löwdin's method, and our own script averages over energy, so counts and shares are approximate.", "A shell's centre is the mean energy of the middle 80% of its filled states, over all its element's atoms, and its marks are the means around their 10% and 90% points. Its count includes its share of the bonds, so a formally empty shell has one too.", "Energies are from the Fermi level, and states are counted down to −12 eV, or −17 for Sc 3d. A shell may have gaps between its marks, so its centre is a mean and needn't be a level. Weight in a distant band can pull a mark far out, and the centre too.", "Densities of states are of both spins, and are converged to about 5%, except beside narrow peaks and in dips. Those at the Fermi level are averaged over about 0.1 eV, so beside a steep edge they take in its tail.", "The rest of the states lies in shells that aren't named, such as most elements' outer s, or in no orbital, as between the atoms. Most metals' empty p shells aren't projected on, so their neighbours' counts and shares take in part of that weight.", "The d shell of Sc is wide enough to take in part of the neighbours' states, so its weight in the filled states and at the Fermi level can be too high.", "These states are calculated without spin–orbit coupling, which would split Au 5d."], "structure": {"cell": {"a": 4.789, "c": 23.562}, "sites": [["Sc", "6c", 0, 0, 0.1268], ["Sc", "6c", 0, 0, 0.3772], ["Ag", "3a", 0, 0, 0], ["Au", "3b", 0, 0, 0.5], ["Au", "6c", 0, 0, 0.2557]], "relaxed_in": "r²SCAN", "starting_structure": "a calculated one from the Alexandria database"}, "values": {"filled_shells": {"Sc 3d": {"electrons_per_atom": 1.9, "centre_eV": -2.29, "lower_mark_eV": -5.7, "upper_mark_eV": -0.3}, "Ag 4d": {"electrons_per_atom": 9.7, "centre_eV": -5.35, "lower_mark_eV": -6.0, "upper_mark_eV": -4.4}, "Au 5d": {"electrons_per_atom": 9.6, "centre_eV": -5.24, "lower_mark_eV": -6.0, "upper_mark_eV": -4.3}}, "states_at_the_fermi_level_per_eV_per_atom": 0.6, "mean_states_per_eV_per_atom_in_ranges_from_the_fermi_level": {"−1.5 to 0 eV": 0.57, "−0.3 to 0 eV": 0.58, "0 to 0.3 eV": 0.75, "0 to 1.5 eV": 1.13}, "shares_at_the_fermi_level_percent": {"Sc 3d": 65, "Au 5d": 5, "Ag 4d": 1, "the rest": 28}, "states_at_the_fermi_level_per_eV_per_atom_of_its_element": {"Sc 3d": 0.79, "Ag 4d": 0.061, "Au 5d": 0.085}}, "ground_state": {"method": "r²SCAN", "program": "our DFT code", "energy_above_hull_meV_per_atom": 3, "magnetic_order": "none"}, "notes_on_the_results": {"notes": ["Within 1.5 eV of the Fermi level the density of states, per eV and atom and averaged over about 0.1 eV, is highest (1.76) at +0.65 eV. It stays above half of that from +0.23 to +0.83 eV. Within 1.5 eV of the Fermi level it is lowest (0.27) at the lower end of that range."]}, "run_times": {"this_property": ["Our DFT code, r²SCAN single point with density of states (8 atoms, 9×9×9 k-mesh, 16×16×16 k-mesh for the density of states): 24 s on 16 vCPUs (AMD EPYC)."]}}